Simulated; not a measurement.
{"formula": "CeZn3", "space_group": "Cmcm", "property": "magnetic ground state among collinear orders", "method": {"name": "r²SCAN", "program": "dft", "known_error": "On compounds of Ce, Yb and the actinides in our tests, it told rightly whether a magnet has a net moment or is an antiferromagnet in 29 of 41, and gave moments to 30 of 43 that have no magnetic order. Its competing phases and elements may have used any of our builds. Put on one zero, their energies agreed within 0.13 meV per atom in nine of ten, but about one magnetic run in fifty ended in another state."}, "notes": ["The moments are spins alone, and a site's is that within a sphere whose radius is about 0.4 of its atom's shortest bond.", "r²SCAN leaves the 4f electron of trivalent Ce at the Fermi level, which can make an insulator a metal. A partly filled 4f shell has several states in r²SCAN, and a calculation can end in one that is up to 0.1 eV per atom above the lowest.", "r²SCAN can give a metal moments that are too large, or that the real one lacks, and can choose the wrong order.", "The moment on Ce is the spin alone, without the orbital moment, which opposes the spin and is usually larger."], "caution": "Some of these results are doubtful; see the notes after them.", "structure": {"cell": {"a": 4.571, "b": 10.298, "c": 6.541}, "sites": [["Ce", "4c", 0, 0.0986, 0.25], ["Zn", "4c", 0, 0.7969, 0.25], ["Zn", "8f", 0, 0.3802, 0.0598]], "relaxed_in": "r²SCAN", "starting_structure": "a calculated one from the Materials Project"}, "values": {"magnetic_order": "antiferromagnetic", "kind_of_order_is_decided_in_this_method": true, "net_moment_μB_per_formula_unit": 0.0, "site_moments_μB": {"Ce": [0.92, -0.92]}, "list_of_orders_from_another_structure_or_filling": [{"order": "the ground state's order (spins opposed in half of the Ce–Ce pairs at 3.83 Å, all at 4.56 Å and half at 5.05 Å)", "energy_meV_per_magnetic_atom": -42}, {"order": "spins opposed in half of the Ce–Ce pairs at 3.83 Å, none at 4.56 Å and half at 5.05 Å", "energy_meV_per_magnetic_atom": -41}, {"order": "spins opposed in none of the Ce–Ce pairs at 3.83 Å, all at 4.56 Å and half at 5.05 Å", "energy_meV_per_magnetic_atom": -10.5}, {"order": "spins opposed in all of the Ce–Ce pairs at 3.83 Å, none at 4.56 Å and all at 5.05 Å", "energy_meV_per_magnetic_atom": -10.5}, {"order": "parallel spins", "energy_meV_per_magnetic_atom": 0}]}, "ground_state": {"method": "r²SCAN", "program": "dft", "energy_above_hull_meV_per_atom": 7}, "notes_on_the_results": {"notes": ["By their coarse meshes of k-points, the list's energies can be several meV off.", "Spins are opposed in half of the Ce–Ce pairs at 3.85 Å and in all at 4.57 Å. The spins form (111) layers 1.1 to 2.5 Å apart, two up and two down.", "This is the lowest state found from ten collinear starts. The list's distances and energies, per Ce, are from rougher runs with fewer k-points, on the structure to which parallel spins first relaxed. With the two compared states relaxed and with the full k-points, this state lies 5.7 meV per Ce below parallel spins. The list leaves out further states, from −9.1 up.", "Parallel spins gain 39 meV per Ce by a distortion that changes the crystal's symmetry, to which an opposed order led, and the comparison allows for that. Much of that gain may come from another filling of the f orbitals, and not from the atoms' moves.", "The list is from before parallel spins gained 39 meV per Ce, so its differences hold much of that gain, and aren't couplings of the spins."]}}